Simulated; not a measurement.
{"formula": "HgGaAlTe4", "space_group": "I-4", "property": "spin–orbit splittings at the band edges", "method": {"name": "r²SCAN with spin–orbit coupling", "program": "dft", "known_error": "In our tests on 11 semiconductors with no atom heavier than tellurium, r²SCAN's split-off energies were typically 5% under the measured ones (in Carrier and Wei, arXiv:cond-mat/0403409), while its gaps are usually too narrow, and its spin splittings have had only one test against measurement (Sakano et al., arXiv:1205.3005)."}, "notes": ["The bands, and so the gap, were made self-consistent with spin–orbit coupling, with no atom moved.", "The remaining notes are on the crystal's structure and ground state.", "The gap in r²SCAN+rVV10 is typically 20 to 30% too narrow, by our tests.", "With spin–orbit coupling a gap in r²SCAN+rVV10 is usually too narrow, so it needn't be nearer the real one than the gap without."], "structure": {"cell": {"a": 6.158, "c": 11.827}, "sites": [["Hg", "2a", 0, 0, 0], ["Ga", "2c", 0, 0.5, 0.25], ["Al", "2b", 0, 0, 0.5], ["Te", "8g", 0.2237, 0.2477, 0.6384]], "relaxed_in": "r²SCAN+rVV10", "starting_structure": "a calculated one from the Open Quantum Materials Database"}, "values": {"r²SCAN_gap_without_the_coupling_eV": 1.55, "r²SCAN_gap_with_the_coupling_eV": 1.28, "valence_top_at": "Γ", "conduction_bottom_at": "Γ", "valence_split_off_energy_eV": 0.82, "valence_spin_splitting_meV": 0, "valence_spin_splitting_coefficient_α_eV_Å": "under 0.05", "conduction_spin_splitting_meV": 0, "conduction_spin_splitting_coefficient_α_eV_Å": 0.23}, "ground_state": {"method": "r²SCAN+rVV10", "program": "dft", "energy_above_hull_meV_per_atom": 2, "magnetic_order": "none"}, "notes_on_the_results": {"notes": ["Without the coupling, the valence edge at Γ has three levels within 123 meV. With it, the second pair of levels there lies 88 meV lower than the first, and the third 874 meV lower. That fits one threefold level which the crystal field has split, with a split-off energy of 823 meV, though the levels' orbitals weren't examined.", "Without the coupling, the conduction edge isn't a threefold level that lies clear of the other bands, so it gets no split-off energy.", "Spins at the valence edge: the band's two branches lie within 1 meV of each other. Near Γ they have no splitting that is linear in k, or one with a coefficient under 0.05 eV Å. The fit gives about 0.049, which is too small to be resolved here.", "Spins at the conduction edge: the band's two branches lie within 1 meV of each other. Near Γ they part by 2αk, with a linear coefficient α of 0.23 eV Å across [0 0 1] and next to nothing along it. The spins turn the opposite way to k as k goes round the point, in Dresselhaus's pattern. Their component along any one axis makes up at most 50% of their squared length, with each direction of k weighted by its splitting squared. Rashba's pattern makes up 0% of the spins' squared length, with the same weights."]}, "run_times": {"this_property": ["r²SCAN single point, 2 runs (7 atoms): 11 s (4×4×4 k-mesh) and 17 s (200 k-points) on 4 vCPUs (Intel Xeon).", "r²SCAN single point with band energies, 2 runs (7 atoms, 4×4×4 k-mesh): 16 s (bands at 28 k-points) and 23 s (bands at 62 k-points) on 4 vCPUs (Intel Xeon).", "r²SCAN+SOC single point with band energies (7 atoms, 4×4×4 k-mesh, with a search for the band edges over many further k-points): 21 s on 16 vCPUs (AMD EPYC).", "Together these used 10 vCPU-minutes."]}}